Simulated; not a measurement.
{"material": "amorphous Sc₂O₃ on GaAs", "family": "amorphous insulators on silicon, germanium and other cubic channels", "design": {"channel": "GaAs", "host": "Sc", "guest": "Sc", "share": 0.3, "nitrogen": 0}, "what": "one periodic stack of amorphous Sc₂O₃ and GaAs(001), with two interfaces", "formula": "Ga48Sc54As40O93", "method": "A stack is periodic, with two abrupt interfaces on GaAs(001), and has no native oxide, interlayer, hydrogen or fixed charge. Both of the channel's faces end in Ga. The insulator has just enough extra anions to take the electrons of the faces' cut bonds. The insulator was melted and quenched between the faces by the learned potential PET-MAD, with every mass set to 25 u, under restraints that keep the channel whole, its back bonds free of anions, the anions apart and the film unpolarised. Then r²SCAN relaxed it for up to about eight steps at one k-point, with the channel's inner planes held, and lined up the two sides by the potentials at their atoms. The insulator's edges are medians over 6 cells of the glass alone, which PET-MAD quenched and r²SCAN relaxed. They are from PBE0 with 1/ε∞ of exact exchange, in one snapshot of PET-MAD's zero-point and 300 K vibrations. The channel's edges are HSE06's at r²SCAN's lattice, with the valence edge raised as spin–orbit coupling raises r²SCAN's. The code is our DFT code, but for the channel's lattice and spin–orbit shift and the glass's ε∞, which are VASP's.", "check_against_measurements": {"summary": "This method failed its check, against internal photoemission from one group on 12 channels and photoemission from seven groups on silicon. Between channels, a change in the insulator's conduction edge over the channel's valence edge was 0.68 eV off (root mean square), where 0.5 was allowed and predicting no change gives 0.70. A change of insulator was 0.69 eV off for electrons, against 0.64, and 0.87 for holes, against 0.92. Without silica, both were about twice as far off as predicting no change. Against internal photoemission, the conduction edges of insulators other than silica lay 0.5 eV too low on silicon, on average, and 0.5 eV too high on germanium. Barriers for holes were 0.7 eV too high on average, and Al₂O₃'s and HfO₂'s on silicon 0.9 to 2.3 eV too high. Nine of the alloy channels weren't compared, SiGe among them. The channel's gap, which the barrier for electrons subtracts, is unchecked, as are the density, the permittivity and the bonds.", "properties": {}}, "caveats": ["The potential feels no long-range field, and it sets where the ions near the interface end up, and so the interface's dipole. Melting eight pairs again in r²SCAN moved their mean barriers by up to 0.7 eV, and the standard errors leave that out.", "A stack has a gap if r²SCAN gives it over 0.3 eV at its one k-point. The others are averaged in, and the mean is unsound if they are the majority.", "By our own rule, a cell is partly crystallised if its cations' strongest Bragg peak is over half a perfect crystal's. Glassy ones have 0.15 to 0.4 of it, and some lie between.", "The hybrid's gaps of these glasses can miss those of real films by about 2 eV either way. Silica's is 9.9 eV against a measured 8.9 (Afanas'ev and Stesmans, 2000)."], "this_stack": {"electron_barrier_ev": 2.089, "hole_barrier_ev": 2.457, "r2scan_gap_at_one_k_point_ev": 1.68}, "mean_of_all_stacks": {"electron_barrier_ev": 1.903, "hole_barrier_ev": 2.642, "percent_with_a_gap": 100.0}, "partly_crystallised": false, "strongest_bragg_peak_of_the_cations": 0.352, "mean_atom_of_the_channel_faces": {"bonds_to_insulator_anions": 1.938, "bonds_to_insulator_cations": 0.062, "bonds_along_the_face": 0.0, "share_with_under_four_bonds": 0.125}, "largest_force_left_ev_angstrom": 0.1, "quench_ps": 13.8, "structure_from_learned_potential": {"lattice_angstrom": [[11.336, 0.0, 0.0], [0.0, 11.336, 0.0], [0.0, 0.0, 32.496]], "sites_fractional": [["Ga", 0.9958, 0.9785, 0.4412], ["Ga", 0.2352, 0.2963, 0.4441], ["Ga", 0.0183, 0.5397, 0.444], ["Ga", 0.2436, 0.7419, 0.4367], ["Ga", 0.5172, 0.004, 0.425], ["Ga", 0.7504, 0.2241, 0.4414], ["Ga", 0.4904, 0.4824, 0.4379], ["Ga", 0.774, 0.768, 0.4521], ["As", 0.1196, 0.3977, 0.3941], ["As", 0.3667, 0.1385, 0.3957], ["As", 0.1286, 0.8749, 0.3934], ["As", 0.3801, 0.6237, 0.3945], ["As", 0.6331, 0.368, 0.3973], ["As", 0.8873, 0.1222, 0.396], ["As", 0.64, 0.8648, 0.3917], ["As", 0.8709, 0.6343, 0.3992], ["Ga", 0.003, 0.2539, 0.3509], ["Ga", 0.2514, 0.0032, 0.35], ["Ga", 0.9979, 0.7498, 0.3505], ["Ga", 0.2541, 0.5051, 0.3488], ["Ga", 0.5016, 0.2526, 0.3503], ["Ga", 0.7547, 0.0019, 0.3496], ["Ga", 0.5035, 0.7516, 0.3492], ["Ga", 0.7519, 0.5023, 0.3522], ["As", 0.125, 0.125, 0.3053], ["As", 0.375, 0.375, 0.3053], ["As", 0.125, 0.625, 0.3053], ["As", 0.375, 0.875, 0.3053], ["As", 0.625, 0.125, 0.3053], ["As", 0.875, 0.375, 0.3053], ["As", 0.625, 0.625, 0.3053], ["As", 0.875, 0.875, 0.3053], ["Ga", 0.0, 0.0, 0.2616], ["Ga", 0.25, 0.25, 0.2616], ["Ga", 0.0, 0.5, 0.2616], ["Ga", 0.25, 0.75, 0.2616], ["Ga", 0.5, 0.0, 0.2616], ["Ga", 0.75, 0.25, 0.2616], ["Ga", 0.5, 0.5, 0.2616], ["Ga", 0.75, 0.75, 0.2616], ["As", 0.125, 0.375, 0.218], ["As", 0.375, 0.125, 0.218], ["As", 0.125, 0.875, 0.218], ["As", 0.375, 0.625, 0.218], ["As", 0.625, 0.375, 0.218], ["As", 0.875, 0.125, 0.218], ["As", 0.625, 0.875, 0.218], ["As", 0.875, 0.625, 0.218], ["Ga", 0.0, 0.25, 0.1744], ["Ga", 0.25, 0.0, 0.1744], ["Ga", 0.0, 0.75, 0.1744], ["Ga", 0.25, 0.5, 0.1744], ["Ga", 0.5, 0.25, 0.1744], ["Ga", 0.75, 0.0, 0.1744], ["Ga", 0.5, 0.75, 0.1744], ["Ga", 0.75, 0.5, 0.1744], ["As", 0.125, 0.125, 0.1308], ["As", 0.375, 0.375, 0.1308], ["As", 0.125, 0.625, 0.1308], ["As", 0.375, 0.875, 0.1308], ["As", 0.625, 0.125, 0.1308], ["As", 0.875, 0.375, 0.1308], ["As", 0.625, 0.625, 0.1308], ["As", 0.875, 0.875, 0.1308], ["Ga", 0.0012, 0.001, 0.0849], ["Ga", 0.2525, 0.2476, 0.0877], ["Ga", 0.9903, 0.5034, 0.0861], ["Ga", 0.2483, 0.7543, 0.0865], ["Ga", 0.5062, 0.9957, 0.0867], ["Ga", 0.7495, 0.2553, 0.0875], ["Ga", 0.4946, 0.5013, 0.0866], ["Ga", 0.7539, 0.7478, 0.0855], ["As", 0.1239, 0.3744, 0.0442], ["As", 0.3768, 0.1198, 0.0448], ["As", 0.1334, 0.8777, 0.0378], ["As", 0.3745, 0.6334, 0.0407], ["As", 0.6148, 0.372, 0.0437], ["As", 0.8704, 0.1311, 0.0419], ["As", 0.637, 0.8777, 0.0417], ["As", 0.863, 0.6174, 0.0383], ["Ga", 0.017, 0.2346, 0.0013], ["Ga", 0.3025, 0.9701, 0.9966], ["Ga", 0.0108, 0.7357, 0.0002], ["Ga", 0.2064, 0.5397, 0.0077], ["Ga", 0.5066, 0.2309, 0.9995], ["Ga", 0.7306, 0.0281, 0.9949], ["Ga", 0.5124, 0.755, 0.9971], ["Ga", 0.6907, 0.5131, 0.9943], ["Sc", 0.8866, 0.6255, 0.7547], ["Sc", 0.6632, 0.3429, 0.8145], ["O", 0.2616, 0.975, 0.5579], ["Sc", 0.2231, 0.8793, 0.6071], ["O", 0.7537, 0.598, 0.5697], ["O", 0.3074, 0.7811, 0.4871], ["O", 0.6719, 0.152, 0.7106], ["O", 0.3788, 0.8071, 0.6406], ["Sc", 0.2999, 0.6858, 0.6747], ["O", 0.9819, 0.4717, 0.4938], ["Sc", 0.6885, 0.0662, 0.8359], ["Sc", 0.4316, 0.0928, 0.8367], ["Sc", 0.5092, 0.2341, 0.7386], ["O", 0.3424, 0.2927, 0.7536], ["O", 0.4598, 0.5535, 0.741], ["O", 0.2537, 0.9875, 0.6554], ["O", 0.9029, 0.2329, 0.7348], ["O", 0.768, 0.9442, 0.8706], ["O", 0.9318, 0.522, 0.7069], ["O", 0.8624, 0.9039, 0.4645], ["Sc", 0.911, 0.5597, 0.5436], ["Sc", 0.1501, 0.9835, 0.8297], ["Sc", 0.6432, 0.2305, 0.6545], ["Sc", 0.1817, 0.137, 0.9127], ["O", 0.5932, 0.8848, 0.6471], ["O", 0.4673, 0.2936, 0.95], ["O", 0.216, 0.4335, 0.8018], ["O", 0.1586, 0.8138, 0.8141], ["Sc", 0.2052, 0.6704, 0.5233], ["Sc", 0.9298, 0.6455, 0.9135], ["O", 0.5436, 0.2141, 0.8018], ["Sc", 0.4473, 0.6924, 0.5979], ["Sc", 0.9451, 0.835, 0.5172], ["O", 0.7482, 0.3972, 0.6696], ["O", 0.8175, 0.2674, 0.4902], ["O", 0.548, 0.2788, 0.5227], ["Sc", 0.437, 0.4408, 0.5268], ["Sc", 0.9159, 0.1684, 0.7926], ["Sc", 0.5483, 0.6945, 0.7675], ["Sc", 0.1725, 0.7261, 0.7576], ["O", 0.0529, 0.6048, 0.7837], ["O", 0.0953, 0.3704, 0.5653], ["O", 0.8319, 0.0176, 0.9533], ["O", 0.7632, 0.0839, 0.6348], ["O", 0.0777, 0.2152, 0.9524], ["O", 0.1278, 0.422, 0.645], ["O", 0.3038, 0.061, 0.9484], ["Sc", 0.2333, 0.4439, 0.5936], ["Sc", 0.4552, 0.1845, 0.482], ["Sc", 0.9868, 0.3525, 0.6122], ["Sc", 0.9552, 0.7692, 0.6104], ["Sc", 0.3087, 0.4637, 0.7506], ["Sc", 0.6817, 0.7765, 0.6848], ["O", 0.9574, 0.1931, 0.6374], ["O", 0.4828, 0.6741, 0.8922], ["O", 0.701, 0.6332, 0.7318], ["O", 0.6945, 0.432, 0.9451], ["Sc", 0.7234, 0.2661, 0.5448], ["O", 0.944, 0.7873, 0.9528], ["O", 0.8755, 0.7634, 0.7978], ["Sc", 0.8743, 0.12, 0.6862], ["Sc", 0.3967, 0.885, 0.5286], ["O", 0.0707, 0.9616, 0.4923], ["O", 0.0125, 0.0183, 0.7971], ["O", 0.6299, 0.115, 0.4583], ["O", 0.3504, 0.558, 0.6326], ["O", 0.9418, 0.7862, 0.877], ["O", 0.2719, 0.1824, 0.8594], ["O", 0.3824, 0.3598, 0.4641], ["O", 0.4164, 0.9489, 0.877], ["O", 0.6112, 0.3015, 0.5983], ["Sc", 0.913, 0.912, 0.7562], ["O", 0.5405, 0.5424, 0.4879], ["Sc", 0.1122, 0.909, 0.6858], ["O", 0.378, 0.346, 0.5873], ["O", 0.2795, 0.5193, 0.5374], ["O", 0.4641, 0.9878, 0.4789], ["O", 0.2685, 0.834, 0.7208], ["O", 0.772, 0.8969, 0.7168], ["Sc", 0.4318, 0.9718, 0.6664], ["O", 0.2947, 0.04, 0.7966], ["O", 0.1287, 0.6486, 0.4636], ["O", 0.8421, 0.6852, 0.5009], ["Sc", 0.6488, 0.988, 0.506], ["O", 0.5126, 0.344, 0.6797], ["O", 0.0392, 0.9217, 0.6242], ["O", 0.5429, 0.9787, 0.8035], ["O", 0.018, 0.1424, 0.5514], ["O", 0.9516, 0.5528, 0.6152], ["O", 0.782, 0.2226, 0.8319], ["O", 0.4306, 0.8822, 0.9733], ["O", 0.7497, 0.0884, 0.5517], ["Sc", 0.031, 0.4514, 0.8153], ["O", 0.5955, 0.5873, 0.6511], ["O", 0.3387, 0.1723, 0.5247], ["Sc", 0.6123, 0.57, 0.906], ["Sc", 0.7691, 0.78, 0.8487], ["Sc", 0.9147, 0.0609, 0.5918], ["Sc", 0.9913, 0.3038, 0.5168], ["Sc", 0.6037, 0.2928, 0.9146], ["O", 0.462, 0.0526, 0.7233], ["O", 0.3937, 0.7608, 0.7938], ["O", 0.0801, 0.0117, 0.8889], ["O", 0.8734, 0.8852, 0.5698], ["O", 0.7653, 0.6487, 0.8935], ["O", 0.1376, 0.7272, 0.6496], ["O", 0.8644, 0.4635, 0.7854], ["O", 0.7814, 0.0303, 0.783], ["Sc", 0.0273, 0.7131, 0.8316], ["Sc", 0.2282, 0.2569, 0.8039], ["O", 0.0534, 0.2694, 0.8121], ["O", 0.5625, 0.1317, 0.8839], ["O", 0.0258, 0.7845, 0.7299], ["O", 0.6538, 0.8136, 0.489], ["O", 0.6504, 0.3752, 0.7521], ["Sc", 0.4993, 0.4401, 0.6215], ["Sc", 0.6431, 0.9954, 0.7428], ["O", 0.8631, 0.3666, 0.5636], ["O", 0.5419, 0.8331, 0.7298], ["O", 0.1329, 0.2318, 0.4816], ["O", 0.6036, 0.4125, 0.8684], ["O", 0.5102, 0.1025, 0.6298], ["O", 0.5364, 0.785, 0.5564], ["Sc", 0.6359, 0.6626, 0.5273], ["Sc", 0.4657, 0.7912, 0.8505], ["Sc", 0.4598, 0.1879, 0.5739], ["O", 0.5981, 0.108, 0.974], ["O", 0.3014, 0.752, 0.5679], ["Sc", 0.7729, 0.5596, 0.63], ["O", 0.0146, 0.5605, 0.866], ["Sc", 0.4713, 0.0235, 0.9287], ["O", 0.6185, 0.7314, 0.8226], ["Sc", 0.1661, 0.0911, 0.5228], ["Sc", 0.9204, 0.937, 0.9124], ["Sc", 0.5981, 0.491, 0.706], ["O", 0.21, 0.5825, 0.7168], ["Sc", 0.3907, 0.9192, 0.7619], ["O", 0.5302, 0.0215, 0.5523], ["Sc", 0.641, 0.9924, 0.6032], ["Sc", 0.0624, 0.5628, 0.6701], ["O", 0.037, 0.7073, 0.552], ["O", 0.101, 0.613, 0.9757], ["Sc", 0.8269, 0.3844, 0.7277], ["O", 0.5183, 0.5428, 0.5691], ["O", 0.8182, 0.7253, 0.6477], ["O", 0.9909, 0.0115, 0.7098], ["O", 0.5998, 0.6365, 0.9717]]}, "structure_after_r2scan": {"lattice_angstrom": [[11.336, 0.0, 0.0], [0.0, 11.336, 0.0], [0.0, 0.0, 32.496]], "sites_fractional": [["Ga", 0.9955, 0.973, 0.439], ["Ga", 0.236, 0.2869, 0.4426], ["Ga", 0.0164, 0.5343, 0.4436], ["Ga", 0.2403, 0.7369, 0.4354], ["Ga", 0.5169, 0.0008, 0.4251], ["Ga", 0.7471, 0.2189, 0.4412], ["Ga", 0.4879, 0.4765, 0.4367], ["Ga", 0.7699, 0.7624, 0.45], ["As", 0.1189, 0.3937, 0.394], ["As", 0.3658, 0.1339, 0.3952], ["As", 0.1285, 0.8713, 0.3917], ["As", 0.3786, 0.62, 0.3939], ["As", 0.6322, 0.3645, 0.3967], ["As", 0.8856, 0.1193, 0.3955], ["As", 0.6372, 0.8627, 0.3908], ["As", 0.8697, 0.629, 0.3982], ["Ga", 0.0017, 0.2524, 0.3511], ["Ga", 0.2504, 0.0012, 0.3494], ["Ga", 0.996, 0.7467, 0.3503], ["Ga", 0.2521, 0.5025, 0.3488], ["Ga", 0.5, 0.2509, 0.3504], ["Ga", 0.7532, 0.0004, 0.3495], ["Ga", 0.5009, 0.7492, 0.349], ["Ga", 0.7506, 0.4997, 0.3519], ["As", 0.125, 0.125, 0.3053], ["As", 0.375, 0.375, 0.3053], ["As", 0.125, 0.625, 0.3053], ["As", 0.375, 0.875, 0.3053], ["As", 0.625, 0.125, 0.3053], ["As", 0.875, 0.375, 0.3053], ["As", 0.625, 0.625, 0.3053], ["As", 0.875, 0.875, 0.3053], ["Ga", 0.0, 0.0, 0.2616], ["Ga", 0.25, 0.25, 0.2616], ["Ga", 0.0, 0.5, 0.2616], ["Ga", 0.25, 0.75, 0.2616], ["Ga", 0.5, 0.0, 0.2616], ["Ga", 0.75, 0.25, 0.2616], ["Ga", 0.5, 0.5, 0.2616], ["Ga", 0.75, 0.75, 0.2616], ["As", 0.125, 0.375, 0.218], ["As", 0.375, 0.125, 0.218], ["As", 0.125, 0.875, 0.218], ["As", 0.375, 0.625, 0.218], ["As", 0.625, 0.375, 0.218], ["As", 0.875, 0.125, 0.218], ["As", 0.625, 0.875, 0.218], ["As", 0.875, 0.625, 0.218], ["Ga", 0.0, 0.25, 0.1744], ["Ga", 0.25, 0.0, 0.1744], ["Ga", 0.0, 0.75, 0.1744], ["Ga", 0.25, 0.5, 0.1744], ["Ga", 0.5, 0.25, 0.1744], ["Ga", 0.75, 0.0, 0.1744], ["Ga", 0.5, 0.75, 0.1744], ["Ga", 0.75, 0.5, 0.1744], ["As", 0.125, 0.125, 0.1308], ["As", 0.375, 0.375, 0.1308], ["As", 0.125, 0.625, 0.1308], ["As", 0.375, 0.875, 0.1308], ["As", 0.625, 0.125, 0.1308], ["As", 0.875, 0.375, 0.1308], ["As", 0.625, 0.625, 0.1308], ["As", 0.875, 0.875, 0.1308], ["Ga", 0.0013, 0.0002, 0.0845], ["Ga", 0.2522, 0.2469, 0.0876], ["Ga", 0.9904, 0.5027, 0.0858], ["Ga", 0.2471, 0.7547, 0.0861], ["Ga", 0.5048, 0.9964, 0.0867], ["Ga", 0.7493, 0.2554, 0.0873], ["Ga", 0.4958, 0.5003, 0.0868], ["Ga", 0.7533, 0.7481, 0.085], ["As", 0.1239, 0.3725, 0.044], ["As", 0.3742, 0.1174, 0.0439], ["As", 0.1304, 0.8755, 0.0363], ["As", 0.3757, 0.6321, 0.0415], ["As", 0.6133, 0.3696, 0.0432], ["As", 0.8674, 0.1291, 0.0417], ["As", 0.6344, 0.8788, 0.0412], ["As", 0.8605, 0.6145, 0.0377], ["Ga", 0.0127, 0.2352, 0.0015], ["Ga", 0.3009, 0.9667, 0.9955], ["Ga", 0.0093, 0.729, 0.9986], ["Ga", 0.2101, 0.537, 0.0082], ["Ga", 0.5021, 0.2294, 0.9988], ["Ga", 0.7249, 0.0305, 0.9939], ["Ga", 0.5104, 0.7531, 0.9974], ["Ga", 0.6874, 0.5111, 0.9932], ["Sc", 0.8893, 0.6291, 0.7518], ["Sc", 0.6252, 0.3371, 0.8134], ["O", 0.2538, 0.9643, 0.5556], ["Sc", 0.2186, 0.8669, 0.605], ["O", 0.7499, 0.593, 0.5692], ["O", 0.3052, 0.7753, 0.4855], ["O", 0.6431, 0.1586, 0.7134], ["O", 0.3733, 0.7982, 0.6401], ["Sc", 0.298, 0.6751, 0.6736], ["O", 0.9786, 0.4647, 0.4927], ["Sc", 0.6774, 0.0573, 0.8364], ["Sc", 0.4163, 0.0957, 0.8356], ["Sc", 0.4743, 0.2281, 0.7331], ["O", 0.3075, 0.2936, 0.7441], ["O", 0.4419, 0.5635, 0.7337], ["O", 0.2489, 0.9806, 0.6514], ["O", 0.8854, 0.2296, 0.733], ["O", 0.7558, 0.9374, 0.8706], ["O", 0.918, 0.5248, 0.7024], ["O", 0.8655, 0.8929, 0.4604], ["Sc", 0.9063, 0.5532, 0.5428], ["Sc", 0.138, 0.9926, 0.8292], ["Sc", 0.6379, 0.2303, 0.6559], ["Sc", 0.1702, 0.1309, 0.9128], ["O", 0.587, 0.8759, 0.6426], ["O", 0.4602, 0.2986, 0.9505], ["O", 0.2116, 0.4314, 0.8003], ["O", 0.1466, 0.8225, 0.8124], ["Sc", 0.2037, 0.6656, 0.5222], ["Sc", 0.9131, 0.639, 0.9108], ["O", 0.4896, 0.2328, 0.7983], ["Sc", 0.4555, 0.6898, 0.5984], ["Sc", 0.9445, 0.8255, 0.514], ["O", 0.7376, 0.3939, 0.6696], ["O", 0.8126, 0.2608, 0.4901], ["O", 0.5445, 0.2737, 0.5225], ["Sc", 0.434, 0.4368, 0.5254], ["Sc", 0.8982, 0.1719, 0.7917], ["Sc", 0.5369, 0.7011, 0.763], ["Sc", 0.1672, 0.7308, 0.7569], ["O", 0.0527, 0.609, 0.7831], ["O", 0.0945, 0.3608, 0.5637], ["O", 0.8257, 0.0117, 0.9527], ["O", 0.7561, 0.0867, 0.6373], ["O", 0.0691, 0.2134, 0.9521], ["O", 0.1229, 0.4221, 0.643], ["O", 0.2995, 0.0564, 0.9466], ["Sc", 0.2306, 0.4407, 0.5919], ["Sc", 0.4534, 0.1802, 0.4819], ["Sc", 0.9866, 0.3472, 0.6104], ["Sc", 0.9493, 0.7644, 0.6073], ["Sc", 0.2936, 0.4651, 0.7473], ["Sc", 0.6816, 0.7828, 0.6833], ["O", 0.9594, 0.1858, 0.6344], ["O", 0.4714, 0.6663, 0.8887], ["O", 0.6893, 0.6408, 0.7285], ["O", 0.6908, 0.4297, 0.9441], ["Sc", 0.7197, 0.2616, 0.5453], ["O", 0.9392, 0.7762, 0.951], ["O", 0.8692, 0.7635, 0.7958], ["Sc", 0.8804, 0.1174, 0.6838], ["Sc", 0.392, 0.877, 0.5277], ["O", 0.0703, 0.9536, 0.4898], ["O", 0.9997, 0.025, 0.7962], ["O", 0.6277, 0.1095, 0.4575], ["O", 0.3469, 0.5529, 0.6308], ["O", 0.9263, 0.7809, 0.8754], ["O", 0.2476, 0.1688, 0.857], ["O", 0.3824, 0.3541, 0.4625], ["O", 0.4128, 0.9438, 0.8747], ["O", 0.6065, 0.2953, 0.5982], ["Sc", 0.9068, 0.9145, 0.7554], ["O", 0.5391, 0.5376, 0.4862], ["Sc", 0.1074, 0.9035, 0.6829], ["O", 0.3747, 0.3427, 0.5851], ["O", 0.2751, 0.513, 0.5353], ["O", 0.4631, 0.9818, 0.4786], ["O", 0.2597, 0.8358, 0.7185], ["O", 0.7672, 0.9095, 0.7139], ["Sc", 0.4231, 0.9639, 0.6645], ["O", 0.2822, 0.044, 0.7934], ["O", 0.1244, 0.6459, 0.4621], ["O", 0.8383, 0.6776, 0.4991], ["Sc", 0.6421, 0.9814, 0.5066], ["O", 0.5015, 0.3441, 0.679], ["O", 0.0313, 0.9174, 0.6223], ["O", 0.5326, 0.9939, 0.8002], ["O", 0.0129, 0.1336, 0.5487], ["O", 0.9467, 0.5498, 0.6122], ["O", 0.7533, 0.2215, 0.8275], ["O", 0.4284, 0.8784, 0.9718], ["O", 0.7451, 0.0834, 0.5528], ["Sc", 0.0273, 0.4538, 0.8137], ["O", 0.5895, 0.583, 0.6477], ["O", 0.3355, 0.1649, 0.5238], ["Sc", 0.5993, 0.5643, 0.9059], ["Sc", 0.7577, 0.7756, 0.8461], ["Sc", 0.914, 0.0533, 0.5897], ["Sc", 0.9886, 0.2963, 0.5152], ["Sc", 0.5954, 0.2902, 0.9153], ["O", 0.4385, 0.0532, 0.72], ["O", 0.3796, 0.7622, 0.79], ["O", 0.0682, 0.0057, 0.8888], ["O", 0.8726, 0.8791, 0.5661], ["O", 0.7494, 0.6428, 0.8893], ["O", 0.1337, 0.7235, 0.6468], ["O", 0.8706, 0.4695, 0.7814], ["O", 0.7718, 0.0258, 0.7831], ["Sc", 0.0205, 0.7159, 0.831], ["Sc", 0.2162, 0.2549, 0.7994], ["O", 0.0418, 0.2718, 0.8082], ["O", 0.5497, 0.1332, 0.8813], ["O", 0.0169, 0.7812, 0.7281], ["O", 0.6542, 0.8102, 0.4878], ["O", 0.6426, 0.391, 0.7537], ["Sc", 0.4952, 0.4357, 0.6199], ["Sc", 0.6335, 0.0009, 0.7423], ["O", 0.8617, 0.3613, 0.5625], ["O", 0.5333, 0.8424, 0.7268], ["O", 0.1303, 0.2242, 0.4793], ["O", 0.5855, 0.4088, 0.8691], ["O", 0.5031, 0.0995, 0.6298], ["O", 0.5344, 0.7801, 0.5541], ["Sc", 0.6345, 0.6572, 0.5256], ["Sc", 0.4504, 0.7845, 0.8481], ["Sc", 0.4536, 0.1832, 0.5735], ["O", 0.5944, 0.1108, 0.9708], ["O", 0.3038, 0.7438, 0.5665], ["Sc", 0.7696, 0.5568, 0.6301], ["O", 0.0044, 0.5602, 0.8643], ["Sc", 0.4656, 0.017, 0.9269], ["O", 0.6044, 0.7434, 0.8182], ["Sc", 0.1628, 0.083, 0.521], ["Sc", 0.9118, 0.9279, 0.9122], ["Sc", 0.5873, 0.4927, 0.7049], ["O", 0.1948, 0.583, 0.715], ["Sc", 0.376, 0.9248, 0.7595], ["O", 0.5247, 0.0178, 0.5524], ["Sc", 0.6355, 0.9973, 0.6035], ["Sc", 0.0553, 0.5629, 0.6677], ["O", 0.0355, 0.7013, 0.5502], ["O", 0.1057, 0.6102, 0.9766], ["Sc", 0.816, 0.3869, 0.7279], ["O", 0.5154, 0.5391, 0.5672], ["O", 0.8151, 0.7238, 0.6464], ["O", 0.9928, 0.0097, 0.709], ["O", 0.595, 0.6343, 0.9707]]}, "definitions": "The barrier for holes is the channel's valence edge less the insulator's, and that for electrons is the insulator's conduction edge less the channel's. By our own rule, the glass's valence edge passes over one filled level for every 20 anions, which in oxides usually puts it 0.2 to 0.7 eV under the highest, and with nitrogen can put it further. Its conduction edge passes over up to as many empty levels that are spread over fewer than ten atoms.", "run_times": ["r²SCAN and HSE06 on the channel's crystal in our DFT code (8 atoms): 46 s on 16 vCPUs (Intel Xeon).", "melt, quench and vibrations of the glass with PET-MAD, 6 runs (105 atoms): 959 to 2,937 s each on 4 vCPUs (AMD EPYC, Intel Xeon).", "r²SCAN relaxation of the glass in our DFT code, 6 runs (105 atoms): 75 to 466 s each on 16 vCPUs (AMD EPYC, Intel Xeon).", "levels of the glass in our DFT code, once with HSE06 and twice with dielectric-dependent PBE0, 6 runs (105 atoms): 253 to 497 s each on 16 vCPUs (AMD EPYC).", "melt and quench of the insulator on the channel with PET-MAD, 10 runs (235 atoms): 1,271 to 2,011 s each on 16 vCPUs (AMD EPYC).", "r²SCAN relaxation of the stack in our DFT code, 10 runs (235 atoms): 211 to 607 s each on 16 vCPUs (AMD EPYC, Intel Xeon)."]}